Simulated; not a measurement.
{"formula": "BaCu2Si", "space_group": "Pmmn", "property": "band gap", "method": {"name": "HSE06, without phonons or spin–orbit coupling", "program": "dft", "known_error": "In our tests HSE06 closed several narrow gaps, of up to 0.3 eV, and an optical one of 0.75 eV. A zero can also be false where the real crystal has a lower symmetry."}, "values": {"band_gap_eV": 0.0}, "structure": {"origin_choice": 2, "cell": {"a": 4.203, "b": 6.619, "c": 6.073}, "sites": [["Ba", "2a", 0.25, 0.25, 0.099], ["Cu", "4e", 0.25, 0.0624, 0.5737], ["Si", "2b", 0.25, 0.75, 0.3583]], "relaxed_in": "r²SCAN", "starting_structure": "a calculated one from the Alexandria database"}, "ground_state": {"method": "r²SCAN", "program": "dft", "energy_above_hull_meV_per_atom": 6, "band_gap_eV": 0.0, "magnetic_order": "none"}, "notes_on_the_results": {"notes": ["The remaining notes are on the crystal's structure and ground state.", "The crystal lies 6 meV per atom above another structure of this formula, one from Alexandria in space group P6_3/mmc."]}, "run_times": {"this_property": ["HSE06 single point with band energies (8 atoms, 108 k-points, bands at 11 k-points): 25 s on 16 vCPUs (AMD EPYC)."]}}